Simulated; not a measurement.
{"formula": "Sc2Co21B6", "space_group": "Fm-3m", "property": "dilute substitutional solute", "of": {"solute": "Au"}, "method": {"name": "r²SCAN supercell, relaxed in a fixed cell and corrected for its strain", "program": "dft", "known_error": "In pure non-magnetic metals, plain r²SCAN missed 22 measured heats of solution by 0.13 eV on average and up to 0.5, 32 changes of volume by 0.6 Å³ and up to 3.8, with transition metals' the worst, and 18 bindings with a vacancy by 0.07 eV and up to 0.2, and all three heats at saturation were 0.3 to 0.7 eV too high; no compound was checked; no magnet was checked in this functional."}, "notes": ["One atom of Au took the place of one of Sc or Co or B in a ferromagnetic supercell of 116 atoms that repeats every 10.5 Å, and the atoms were relaxed in the fixed cell. Each of five unlike sites was calculated.", "An element's sites are numbered in the order in which the structure lists them.", "The remaining notes are on the crystal's structure and ground state.", "r²SCAN puts the magnetic metals Cr, Fe and Co too low in energy beside many of their compounds, so one that has been made can seem unstable, most of all where that element is among its competing phases.", "r²SCAN can give a metal moments that are too large, or that the real one lacks, and can choose the wrong order."], "values": {"replaces": "Sc", "heat_of_solution_from_its_element_eV": 0.58, "chemical_potential_of_the_replaced_atom_for_that_heat_from_its_element_eV": -1.66, "heat_of_solution_at_saturation_eV": 1.06, "change_of_volume_Å3_per_solute_atom": 0.7, "solute_moment_μB": 0.2}, "structure": {"cell": {"a": 10.526}, "sites": [["Sc", "8c", 0.25, 0.25, 0.25], ["Co", "4a", 0, 0, 0], ["Co", "32f", 0.3868, 0.3868, 0.3868], ["Co", "48h", 0, 0.1719, 0.1719], ["B", "24e", 0.2684, 0, 0]], "relaxed_in": "r²SCAN", "starting_structure": "a calculated one from the Materials Project"}, "ground_state": {"method": "r²SCAN", "program": "dft", "energy_above_hull_meV_per_atom": 43, "magnetic_order": "ferromagnetic"}, "notes_on_the_results": {"notes": ["Its heat of solution on Sc is 0.58 eV, counted from fcc Au (space group Fm-3m). By these energies the host lies above a mixture of other phases, and so can't grow in equilibrium. The conditions that those would set stand in for its growth, and of them the one that favours the solute most is taken, with a chemical potential, counted from the element at 0 K, of −1.66 eV for Sc, in equilibrium with elemental Co, solid Sc₂CoB₆ from OQMD and solid CoB from the Materials Project. The heat would be 0.70 eV on Co1, 0.89 eV on Co3, 1.27 eV on Co2 and 4.37 eV on B, in the growth that favours each. At saturation the heat on Sc is 1.06 eV, with chemical potentials, counted from the elements at 0 K, of −0.48 eV for Au and −1.66 eV for Sc, in equilibrium with elemental Co, solid Sc₂CoB₆ from OQMD, solid ScAu₂ from the Materials Project and solid CoB from the Materials Project. That heat depends on how stable solid Sc₂CoB₆ really is, for which only a predicted structure was used. The higher the heat at saturation, the less dissolves. The host lies 43 meV per atom above its competing phases of other formulas, and is taken as level with them for the chemical potentials, which is a convention: setting them by the host and some of those phases could move a heat by many times that much.", "With the Au on Sc, relaxing moves the nearest atoms: 16 Co by 0.01 Å inwards on average. The Au stays on the site, and as nearest neighbours has 16 Co at 2.47 to 2.89 Å. By the cell's stress and the host's bulk modulus, each atom of Au would swell the crystal by 0.7 Å³, or 6% of a mean atom's volume. The Au has a moment of 0.20 μB, along the host's. It changes the crystal's net moment by +1.82 μB.", "On Co1 the Au would change the volume by +5.8 Å³, has next to no moment, and has 12 Co at 2.61 Å and 6 B at 2.85 Å. On Co3 it would change the volume by +6.3 Å³, has next to no moment, and has 2 B at 2.23 Å and 10 Co at 2.50 to 2.68 Å. On Co2 it would change the volume by +7.2 Å³, has next to no moment, and has 3 B at 2.24 Å, 9 Co at 2.51 to 2.66 Å and 1 Sc at 2.58 Å. On B it would change the volume by +21.5 Å³, has a moment of 0.20 μB along the host's, and has 9 Co at 2.35 to 2.69 Å.", "No site between the atoms was calculated. Each cell was relaxed again after the Au had been pushed 0.3 Å off its place, so that no symmetry could hold it. That lowered the cell's energy by 0.03 eV for the lone Au on Sc, and the results above are for that form. That relaxation didn't finish for the lone Au on Co2. A lower form may still have been missed. Zero-point motion and the entropy of vibrations are left out."]}, "run_times": {"this_property": ["Choice of a supercell, 2 runs: 2 s each on 16 vCPUs.", "r²SCAN single point, 8 runs (spin-polarised): from 20 s (29 atoms, 8×8×8 k-mesh) to 36 min (116 atoms, 128 k-points) on 16 vCPUs, summing to 87 min.", "r²SCAN single point (116 atoms, 128 k-points, spin-polarised): 44 min on 32 vCPUs (Intel Xeon).", "r²SCAN relaxation in a fixed cell, 15 runs (116 atoms, 3×3×3 k-mesh, spin-polarised): from 2.4 min (4 steps) to 40 min (7 steps) on 16 vCPUs, summing to 3.3 h.", "r²SCAN relaxation in a fixed cell, unfinished (116 atoms, 3×3×3 k-mesh, spin-polarised): 7.8 h on 16 vCPUs (Intel Xeon).", "Together these used 223 vCPU-hours.", "Its runs, timed or not, include those on the perfect crystal, but not any shared ones behind its elements' energies and its competing phases."]}}